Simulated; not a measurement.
{"formula": "CaPb2PuO6", "space_group": "P2_1/c", "property": "relaxed structure and formation energy", "method": {"name": "r²SCAN", "program": "dft", "known_error": "On compounds of Pa to Cm in our tests, with or without rVV10, it missed over 50 measured formation enthalpies by 0.07 to 0.08 eV per atom and 147 volumes by 2.2% on average."}, "notes": ["A learned potential took the relaxation's first steps, and DFT finished it. No distortion of lower symmetry was looked for, except any that an order of spins or orbitals brings, so the crystal may be unstable against one.", "The values with spin–orbit coupling rest on a further run, with no atom moved and the spins started along c. All the others leave it out. With Pa to Cm we haven't tested the coupling's effect on the formation energy against measurement, and it can differ much between functionals and between programs.", "The hull is built from a list of measured and predicted phases of these elements, in the same method. Most of those were relaxed by a learned potential and then loosely by DFT, which in a few left the potential's cell as it was.", "In our tests the cohesive energies of Th to Cm missed by up to 1 eV per atom.", "Without spin–orbit coupling, which lowers free atoms of Tl, Pb, Bi and Po, the cohesive energy is too high.", "The density takes Pu's mass number as 244.", "A label such as O1 counts that element's sites, in the structure's order.", "The formation energy is relative to fcc Ca, fcc Pb, distorted δ-Pu (not its usual form, antiferromagnetic in r²SCAN, unlike the real metal) and O₂ molecules.", "Our list of phases has no other structure of this formula, so none was compared.", "A partly filled 5f shell has several states in r²SCAN, and a calculation can end in one that is up to 0.1 eV per atom above the lowest, with another gap and another ranking of the magnetic orders.", "The moments on plutonium are the spins alone, without the orbital moment, which opposes the spin and is usually as large or larger. The real moments on plutonium, and their order, may be quite different, or they may vanish.", "Plutonium has no stable isotope, so this crystal is radioactive.", "r²SCAN can choose the wrong magnetic order, or give one to a crystal that really has none."], "caution": "Some of these results are doubtful; see the notes after them.", "values": {"formation_energy_eV_per_atom": -2.264, "energy_above_hull_meV_per_atom": 58, "cohesive_energy_eV_per_atom": 5.06, "band_gap_eV": 0.9, "gap_is_direct": true, "least_direct_gap_eV": 0.9, "density_g_per_cm3": 8.37, "volume_Å3_per_atom": 15.77, "magnetic_order": "ferromagnetic", "kind_of_order_is_decided_in_this_method": false, "net_moment_μB_per_formula_unit": 2.0, "formation_energy_with_spin_orbit_eV_per_atom": -2.252, "band_gap_with_spin_orbit_eV": 0.83, "dimensions_of_bonding": 3, "is_polar": false, "nearest_neighbours_Å": {"Pu–O": 1.93, "Ca–O": 2.31, "Pb–O": 2.35}, "neighbours": {"Ca": "6 O (2 at 2.31, 2 at 2.34 and 2 at 2.44 Å) [CaO₆ octahedron, angles 81 to 99°]", "Pb": "6 O (4 at 2.35 to 2.61 and 2 at 2.94 to 2.96 Å) [1 more O at 3.10 Å]", "Pu": "6 O (2 at 1.93, 2 at 2.11 and 2 at 2.22 Å) [PuO₆ octahedron, uneven bonds, angles 85 to 95°]", "O1": "1 Pu at 2.11 Å, 1 Ca at 2.31 Å and 2 Pb at 2.42 and 2.61 Å", "O2": "1 Pu at 1.93 Å, 1 Ca at 2.44 Å and 2 Pb at 2.94 and 2.96 Å", "O3": "1 Pu at 2.22 Å, 1 Ca at 2.34 Å and 2 Pb at 2.35 and 2.49 Å"}, "shortest_distances_of_other_pairs_Å": {"Ca–Pb": 3.38, "Pb–Pu": 3.44}, "lowest_mixture_of_other_formulas": [{"formula": "Ca2Pu2O7", "space_group": "P-1", "share_of_atoms": 0.55, "formation_energy_eV_per_atom": -3.253, "structure_is_by_analogy": true}, {"formula": "Pb3O4", "space_group": "P4_2/mbc", "share_of_atoms": 0.35, "formation_energy_eV_per_atom": -1.166, "structure_is_from": "the Materials Project"}, {"formula": "PbO", "space_group": "P4/nmm", "share_of_atoms": 0.1, "formation_energy_eV_per_atom": -1.248, "structure_is_from": "the Materials Project"}], "energy_above_that_mixture_meV_per_atom": 58}, "structure": {"cell": {"a": 5.861, "b": 6.116, "c": 10.586, "beta": 123.78}, "sites": [["Ca", "2a", 0, 0, 0], ["Pb", "4e", 0.251, 0.0539, 0.7255], ["Pu", "2d", 0.5, 0, 0.5], ["O", "4e", 0.1715, 0.1675, 0.4852], ["O", "4e", 0.2906, 0.7364, 0.4604], ["O", "4e", 0.3449, 0.0464, 0.2573]], "relaxed_in": "r²SCAN", "before_relaxation": {"source": "a calculated one from the Alexandria database", "space_group": "P2_1/c", "cell": {"a": 5.902, "b": 6.206, "c": 10.523, "beta": 123.88}, "sites": [["Ca", "2a", 0, 0, 0], ["Pb", "4e", 0.2435, 0.0493, 0.7286], ["Pu", "2d", 0.5, 0, 0.5], ["O", "4e", 0.1693, 0.1708, 0.4769], ["O", "4e", 0.2803, 0.7322, 0.4511], ["O", "4e", 0.3508, 0.0472, 0.2607]]}}, "notes_on_the_results": {"notes": ["Another state ties with parallel spins, which are shown by convention.", "The lowest orders that were compared lie within 1 meV per magnetic atom of each other, so in this method the crystal would order only below about 10 K, if at all, unless other pairs of spins couple more strongly.", "Through its 6 O, Ca shares faces with 2 Pb, and corners with 6 Pb and 6 Pu. Through its 6 O, Pb shares a face with 1 Ca, edges with 1 Pb and 2 Pu, and corners with 3 Ca, 4 Pb (Pb–O–Pb 99 to 114°) and 2 Pu. Through its 6 O, Pu shares edges with 4 Pb, and corners with 6 Ca and 4 Pb.", "The magnetic order is undecided, since the lowest states are too close to rank with confidence.", "The gap depends on the order: in r²SCAN and on the same k-points, another state, with opposed spins and no net moment, has a gap that is 0.11 eV wider.", "The band gap is direct, at the zone-boundary point k = (0.5, 0, −1). Both edges of the gap belong to the majority spin. r²SCAN puts the filled 5f levels of plutonium too high and the empty ones too low, so the real gap may be much wider than r²SCAN's, as it was by 1.5 to 2 eV in our tests of three dioxides. Here k is in the reciprocal axes of the conventional cell.", "Spin–orbit coupling changes the gap by at most a third, and on average narrows the direct gaps by under a third of the least one, so the bands are taken not to be inverted by it."]}, "run_times": {"relaxation_and_ground_state": ["The learned potential PET-OMat, first guess at the structure, which DFT may not use (20 atoms): 9 s on 4 vCPUs (Intel Xeon).", "r²SCAN single point, 5 runs (20 atoms): from 28 s (36 k-points, light settings) to 2.5 min (36 k-points, spin-polarised) on 4 vCPUs (Intel Xeon), summing to 8.5 min.", "r²SCAN single point, 20 runs (spin-polarised): from 13 s (20 atoms, 36 k-points, light settings) to 3.1 min (40 atoms, 20 k-points, light settings) on 16 vCPUs, summing to 31 min.", "r²SCAN relaxation (20 atoms, 75 k-points, spin-polarised, 10 steps): 4.8 min on 16 vCPUs (Intel Xeon).", "r²SCAN single point with band energies, 3 runs (20 atoms, spin-polarised): from 59 s (36 k-points, bands at 18 k-points) to 2.8 min (144 k-points, bands at 137 k-points) on 16 vCPUs (Intel Xeon), summing to 5.5 min.", "r²SCAN+SOC single point with band energies, 2 runs (20 atoms, 36 k-points): 5.0 min (bands at 18 k-points) and 30 min (with a search for the band edges over many further k-points) on 16 vCPUs (Intel Xeon).", "Together these used 21 vCPU-hours."]}}